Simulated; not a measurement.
{"material": "amorphous Ga₀.₈Al₀.₂O₁.₅ on monolayer MoTe₂", "family": "amorphous insulators on monolayer channels", "design": {"channel": "MoTe2", "host": "Ga", "guest": "Al", "share": 0.2, "nitrogen": 0}, "what": "one periodic stack of amorphous Ga₀.₈Al₀.₂O₁.₅ and monolayer MoTe₂, with two interfaces", "formula": "Al14Ga56Mo12H8O109Te24", "method": "A stack is periodic, with one perfect trigonal prismatic sheet of 12 formula units between the two faces of a film of the insulator. The film was melted and quenched alone by the learned potential PET-MAD, with every mass set to 25 u, and four hydrogens on each face, which extra anions balance (two H₂O in an oxide). Restraints kept it within 21 Å, the anions apart, and each hydrogen on an anion near its face. That potential, with D3's dispersion, laid the sheet on the film and set the stack's height. Then r²SCAN+rVV10 relaxed its atoms for up to about eight steps at Γ, and r²SCAN at one other k-point lined up the sheet and the film's middle by the potentials at their atoms. The insulator's edges are medians over 6 cells of the glass alone, which PET-MAD quenched and r²SCAN relaxed. They are from PBE0 with 1/ε∞ of exact exchange, in one snapshot of PET-MAD's zero-point and 300 K vibrations. The sheet is cut from the 2H crystal, as r²SCAN+rVV10 relaxes that. Its edges are the free sheet's in HSE06, each moved as spin–orbit coupling moves r²SCAN's. The code is our DFT code, but for the crystal, the spin–orbit shifts and the glass's ε∞, which are VASP's.", "check_against_measurements": {"summary": "This method failed its check, against 20 barriers for holes by photoemission on MoS₂ and WS₂ of one or more layers. A change of insulator was 1.31 eV off (root mean square), where 0.5 was allowed and predicting no change gives 1.28. The values were 1.0 eV off, and the worst, one each of TiO₂ and ZnO, 2.5 eV. Three changes of channel on silica were 0.95 eV off, against 0.57. Six conduction edges by internal photoemission were from 0.4 eV too low to 1.4 eV too high. These figures are from before hydrogen was tethered to the anions in the melt. The channel's gap, which the barrier for electrons subtracts, is unchecked, as are the density, the permittivity and the bonds.", "properties": {}}, "caveats": ["The barriers rest on the dipoles of the film's faces, which the potential and the assumed amount of hydrogen set, and the standard errors leave that out. The potential feels no long-range field, and nothing keeps a film unpolarised. So a stack's barriers are for the film's middle, between faces whose own can differ by 2 eV. An insulator that is grown on a sheet may meet it quite differently, and its screening of the sheet's gap isn't included.", "A stack has a gap if r²SCAN gives it over 0.3 eV at its one k-point. The others are averaged in, and the mean is unsound if they are the majority.", "By our own rule, a cell is partly crystallised if its cations' strongest Bragg peak is over half a perfect crystal's. Glassy ones have 0.15 to 0.4 of it, and some lie between.", "The hybrid's gaps of these glasses can miss those of real films by about 2 eV either way. Silica's is 9.9 eV against a measured 8.9 (Afanas'ev and Stesmans, 2000).", "The quick quench leaves defects in some films, such as molecules of water, or silicon with under four anions."], "this_stack": {"electron_barrier_ev": -0.366, "hole_barrier_ev": 4.006, "r2scan_gap_at_one_k_point_ev": 0.717}, "mean_of_all_stacks": {"electron_barrier_ev": -0.2, "hole_barrier_ev": 3.839, "percent_with_a_gap": 93.75}, "partly_crystallised": false, "strongest_bragg_peak_of_the_cations": 0.269, "closest_pair_across_without_hydrogen": {"atoms": "Te–O", "angstrom": 2.85}, "hydrogens_on_no_anion": 0, "quench_ps": 15.0, "structure_from_learned_potential": {"lattice_angstrom": [[12.271, 0.0, 0.0], [-6.135, 10.627, 0.0], [0.0, 0.0, 25.538]], "sites_fractional": [["Mo", 0.163, 0.6324, 0.0599], ["Te", 0.8317, 0.2986, 0.9882], ["Te", 0.8323, 0.2991, 0.1277], ["Mo", 0.331, 0.9655, 0.0609], ["Te", 0.9993, 0.6338, 0.9882], ["Te", 0.997, 0.6322, 0.1299], ["Mo", 0.1646, 0.1324, 0.0597], ["Te", 0.8324, 0.7996, 0.9889], ["Te", 0.8304, 0.7988, 0.1294], ["Mo", 0.3306, 0.4646, 0.0584], ["Te", 0.9991, 0.1317, 0.9881], ["Te", 0.9973, 0.132, 0.1303], ["Mo", 0.4973, 0.7983, 0.0593], ["Te", 0.1607, 0.463, 0.99], ["Te", 0.1641, 0.465, 0.1292], ["Mo", 0.4982, 0.3001, 0.0597], ["Te", 0.1659, 0.9658, 0.9894], ["Te", 0.1639, 0.9656, 0.1309], ["Mo", 0.6648, 0.6319, 0.0587], ["Te", 0.3308, 0.298, 0.9885], ["Te", 0.3312, 0.3001, 0.1297], ["Mo", 0.8328, 0.9669, 0.0592], ["Te", 0.498, 0.6316, 0.9884], ["Te", 0.4973, 0.6305, 0.1284], ["Mo", 0.6652, 0.1325, 0.0589], ["Te", 0.3293, 0.7987, 0.9904], ["Te", 0.3317, 0.7981, 0.1305], ["Mo", 0.8324, 0.4666, 0.0584], ["Te", 0.4964, 0.1321, 0.9904], ["Te", 0.5003, 0.134, 0.1302], ["Mo", 0.9987, 0.7994, 0.0596], ["Te", 0.6644, 0.465, 0.9882], ["Te", 0.6661, 0.4668, 0.1294], ["Mo", 0.9968, 0.2961, 0.059], ["Te", 0.6657, 0.9648, 0.9892], ["Te", 0.6649, 0.9663, 0.1289], ["O", 0.5278, 0.7883, 0.2237], ["Ga", 0.3696, 0.4053, 0.7969], ["Ga", 0.5999, 0.9095, 0.2723], ["Ga", 0.545, 0.4046, 0.7069], ["O", 0.7306, 0.0662, 0.2631], ["O", 0.9316, 0.1122, 0.455], ["Ga", 0.3654, 0.9679, 0.8409], ["O", 0.222, 0.8347, 0.8661], ["O", 0.0727, 0.2219, 0.5317], ["O", 0.9265, 0.3143, 0.5746], ["O", 0.7852, 0.4786, 0.299], ["Ga", 0.2086, 0.375, 0.5061], ["Ga", 0.3579, 0.3182, 0.4245], ["O", 0.7553, 0.4995, 0.4146], ["O", 0.3439, 0.8867, 0.5826], ["Ga", 0.7095, 0.658, 0.6381], ["O", 0.1084, 0.7846, 0.6573], ["O", 0.4077, 0.8183, 0.4058], ["Ga", 0.083, 0.6816, 0.3024], ["O", 0.2551, 0.2898, 0.3677], ["O", 0.4567, 0.6785, 0.7314], ["Ga", 0.786, 0.3877, 0.6591], ["O", 0.6199, 0.9983, 0.5942], ["O", 0.9695, 0.7185, 0.3429], ["O", 0.0099, 0.9201, 0.748], ["O", 0.0031, 0.9565, 0.5098], ["Al", 0.2089, 0.3417, 0.6895], ["O", 0.7814, 0.3751, 0.8184], ["O", 0.4501, 0.9192, 0.7924], ["O", 0.8461, 0.7455, 0.5792], ["Ga", 0.3292, 0.217, 0.6213], ["O", 0.5184, 0.1867, 0.5314], ["O", 0.8595, 0.7105, 0.6784], ["O", 0.6989, 0.8473, 0.5248], ["O", 0.0635, 0.9624, 0.3152], ["Al", 0.9511, 0.4113, 0.8033], ["Al", 0.829, 0.1195, 0.8095], ["O", 0.7945, 0.2339, 0.6665], ["Ga", 0.3692, 0.8164, 0.475], ["O", 0.0691, 0.7898, 0.5564], ["O", 0.1307, 0.2012, 0.7347], ["O", 0.0688, 0.3695, 0.8266], ["O", 0.1559, 0.2683, 0.279], ["O", 0.2833, 0.0606, 0.594], ["Al", 0.3301, 0.8405, 0.3483], ["O", 0.7804, 0.6766, 0.483], ["O", 0.7057, 0.1216, 0.8487], ["O", 0.7241, 0.8339, 0.6476], ["O", 0.9224, 0.5483, 0.5147], ["O", 0.5924, 0.5686, 0.6948], ["O", 0.9602, 0.5135, 0.7495], ["O", 0.1238, 0.0518, 0.4096], ["O", 0.505, 0.4576, 0.407], ["Ga", 0.6408, 0.3369, 0.2773], ["Ga", 0.8111, 0.5802, 0.3534], ["O", 0.0661, 0.3426, 0.6691], ["O", 0.6858, 0.2947, 0.6033], ["Al", 0.094, 0.8809, 0.5013], ["Ga", 0.8351, 0.826, 0.5182], ["O", 0.049, 0.8109, 0.4371], ["O", 0.696, 0.037, 0.3901], ["O", 0.4915, 0.1541, 0.8578], ["Ga", 0.5196, 0.0007, 0.7309], ["Ga", 0.5226, 0.503, 0.336], ["O", 0.4171, 0.7226, 0.5148], ["Ga", 0.2606, 0.9343, 0.6428], ["O", 0.2533, 0.2982, 0.8422], ["Ga", 0.6392, 0.5189, 0.4578], ["Ga", 0.5858, 0.9382, 0.8322], ["O", 0.098, 0.3997, 0.3462], ["O", 0.9812, 0.5243, 0.4096], ["O", 0.3099, 0.6003, 0.9005], ["Ga", 0.0798, 0.1155, 0.4726], ["O", 0.403, 0.5368, 0.3135], ["Ga", 0.9833, 0.8099, 0.628], ["O", 0.6493, 0.843, 0.3286], ["O", 0.8725, 0.0689, 0.5792], ["O", 0.249, 0.0001, 0.4917], ["O", 0.4836, 0.9382, 0.8902], ["O", 0.561, 0.6333, 0.6016], ["O", 0.021, 0.9778, 0.6381], ["Ga", 0.7276, 0.9197, 0.7119], ["O", 0.689, 0.6341, 0.3449], ["Ga", 0.2743, 0.0412, 0.4235], ["Ga", 0.6992, 0.189, 0.3673], ["O", 0.0395, 0.5499, 0.8506], ["Ga", 0.7192, 0.9247, 0.592], ["O", 0.6964, 0.5073, 0.5992], ["O", 0.7065, 0.4218, 0.7128], ["O", 0.6848, 0.2523, 0.4307], ["O", 0.8963, 0.0616, 0.7006], ["O", 0.8529, 0.8816, 0.3924], ["O", 0.256, 0.644, 0.802], ["Al", 0.2882, 0.5983, 0.7418], ["Ga", 0.9169, 0.2233, 0.7022], ["Ga", 0.0929, 0.6896, 0.4193], ["Ga", 0.9116, 0.2167, 0.513], ["O", 0.6777, 0.4239, 0.5052], ["Ga", 0.1445, 0.7068, 0.82], ["O", 0.7284, 0.3074, 0.2292], ["O", 0.2255, 0.8323, 0.2795], ["O", 0.8833, 0.2556, 0.7689], ["O", 0.4072, 0.1989, 0.4091], ["O", 0.3083, 0.4847, 0.5559], ["O", 0.2017, 0.458, 0.4496], ["O", 0.2896, 0.0285, 0.792], ["Ga", 0.084, 0.6522, 0.5398], ["O", 0.4459, 0.3341, 0.573], ["O", 0.3974, 0.9516, 0.6793], ["Ga", 0.1038, 0.2352, 0.8099], ["Ga", 0.8787, 0.4053, 0.2664], ["Ga", 0.7468, 0.1813, 0.5951], ["O", 0.1854, 0.6972, 0.3605], ["O", 0.254, 0.2573, 0.4797], ["Ga", 0.0369, 0.4384, 0.6196], ["O", 0.5701, 0.7785, 0.8374], ["O", 0.5523, 0.1598, 0.7516], ["Al", 0.3221, 0.6339, 0.5708], ["Al", 0.5966, 0.3403, 0.5646], ["Ga", 0.5582, 0.7151, 0.4914], ["Ga", 0.808, 0.5043, 0.7708], ["O", 0.9268, 0.3319, 0.4603], ["O", 0.739, 0.1493, 0.521], ["O", 0.5144, 0.3653, 0.3018], ["Ga", 0.8519, 0.0397, 0.3944], ["O", 0.2927, 0.135, 0.2982], ["Ga", 0.6422, 0.2154, 0.8157], ["O", 0.9607, 0.3082, 0.2422], ["Ga", 0.4712, 0.8881, 0.6312], ["O", 0.2307, 0.0317, 0.6995], ["O", 0.9544, 0.106, 0.8294], ["O", 0.4575, 0.9868, 0.4828], ["O", 0.3515, 0.4444, 0.6545], ["Ga", 0.8563, 0.7638, 0.747], ["Ga", 0.248, 0.4123, 0.328], ["Ga", 0.3863, 0.1523, 0.7383], ["Ga", 0.6077, 0.142, 0.4858], ["Ga", 0.2123, 0.9644, 0.3002], ["Ga", 0.8024, 0.5839, 0.5424], ["Ga", 0.8318, 0.422, 0.4559], ["O", 0.0257, 0.5528, 0.2594], ["O", 0.5759, 0.1924, 0.3237], ["O", 0.1808, 0.2202, 0.6328], ["O", 0.1559, 0.575, 0.5751], ["Ga", 0.468, 0.613, 0.6659], ["O", 0.5106, 0.5463, 0.8121], ["Ga", 0.9993, 0.8741, 0.379], ["O", 0.1161, 0.7625, 0.7569], ["O", 0.4088, 0.7137, 0.6258], ["Ga", 0.3787, 0.0294, 0.5427], ["Al", 0.56, 0.8761, 0.3781], ["O", 0.2659, 0.4418, 0.7489], ["O", 0.4816, 0.9049, 0.3203], ["Al", 0.0399, 0.048, 0.7047], ["O", 0.4473, 0.2501, 0.6724], ["Ga", 0.1361, 0.1374, 0.3339], ["Al", 0.0683, 0.6386, 0.7014], ["O", 0.8315, 0.6487, 0.7952], ["Ga", 0.4592, 0.4871, 0.5691], ["Ga", 0.4368, 0.2076, 0.3379], ["O", 0.9698, 0.124, 0.3419], ["O", 0.7206, 0.7884, 0.7528], ["O", 0.4426, 0.3171, 0.7648], ["Ga", 0.9684, 0.2561, 0.3097], ["O", 0.8448, 0.2917, 0.3312], ["Ga", 0.1808, 0.5201, 0.8542], ["O", 0.1926, 0.7248, 0.4799], ["O", 0.1913, 0.6073, 0.6948], ["O", 0.2875, 0.9565, 0.3675], ["O", 0.7075, 0.9894, 0.777], ["O", 0.9532, 0.5179, 0.6471], ["Al", 0.1574, 0.9228, 0.7529], ["Ga", 0.0598, 0.4262, 0.4155], ["O", 0.5901, 0.9323, 0.6903], ["Al", 0.5692, 0.6853, 0.7796], ["Al", 0.7002, 0.77, 0.3717], ["O", 0.5264, 0.5518, 0.4994], ["O", 0.5984, 0.7707, 0.4215], ["Ga", 0.0325, 0.1135, 0.597], ["H", 0.1943, 0.2647, 0.2465], ["H", 0.7116, 0.1258, 0.2464], ["H", 0.0428, 0.368, 0.2286], ["H", 0.4805, 0.71, 0.2425], ["H", 0.5363, 0.0159, 0.9085], ["H", 0.4479, 0.1999, 0.8502], ["H", 0.5087, 0.7197, 0.862], ["H", 0.334, 0.6873, 0.8942]]}, "structure_after_r2scan": {"lattice_angstrom": [[12.271, 0.0, 0.0], [-6.135, 10.627, 0.0], [0.0, 0.0, 25.538]], "sites_fractional": [["Mo", 0.134, 0.5886, 0.0641], ["Te", 0.802, 0.253, 0.9919], ["Te", 0.8037, 0.2511, 0.1317], ["Mo", 0.3021, 0.9202, 0.0664], ["Te", 0.9681, 0.5876, 0.993], ["Te", 0.9665, 0.5842, 0.1349], ["Mo", 0.135, 0.0876, 0.0649], ["Te", 0.8031, 0.753, 0.9937], ["Te", 0.8017, 0.7537, 0.1358], ["Mo", 0.3048, 0.42, 0.063], ["Te", 0.9702, 0.0844, 0.9922], ["Te", 0.9688, 0.0872, 0.1354], ["Mo", 0.466, 0.7502, 0.0644], ["Te", 0.1344, 0.4195, 0.9939], ["Te", 0.1358, 0.4191, 0.1315], ["Mo", 0.467, 0.2535, 0.0655], ["Te", 0.1352, 0.9193, 0.9952], ["Te", 0.1341, 0.9202, 0.1359], ["Mo", 0.6357, 0.5887, 0.0647], ["Te", 0.3019, 0.2519, 0.9933], ["Te", 0.3009, 0.2546, 0.1353], ["Mo", 0.806, 0.9205, 0.0643], ["Te", 0.4712, 0.5873, 0.9932], ["Te", 0.4673, 0.5852, 0.1347], ["Mo", 0.635, 0.0882, 0.0631], ["Te", 0.3007, 0.7561, 0.9951], ["Te", 0.3013, 0.7514, 0.136], ["Mo", 0.8028, 0.4193, 0.0636], ["Te", 0.4648, 0.0874, 0.9956], ["Te", 0.471, 0.0881, 0.136], ["Mo", 0.9669, 0.7515, 0.0652], ["Te", 0.634, 0.4199, 0.9945], ["Te", 0.6366, 0.4215, 0.1344], ["Mo", 0.9675, 0.2486, 0.0625], ["Te", 0.6367, 0.9183, 0.9947], ["Te", 0.6357, 0.9211, 0.1323], ["O", 0.5214, 0.7665, 0.2308], ["Ga", 0.3746, 0.4143, 0.7962], ["Ga", 0.6005, 0.9069, 0.2694], ["Ga", 0.5493, 0.4147, 0.7053], ["O", 0.7261, 0.0679, 0.2646], ["O", 0.9377, 0.1224, 0.4537], ["Ga", 0.3705, 0.9753, 0.8406], ["O", 0.2212, 0.8476, 0.8629], ["O", 0.079, 0.2308, 0.5311], ["O", 0.9326, 0.3234, 0.5732], ["O", 0.7923, 0.4886, 0.2978], ["Ga", 0.2144, 0.3843, 0.5062], ["Ga", 0.3651, 0.3299, 0.4234], ["O", 0.7639, 0.5104, 0.4131], ["O", 0.349, 0.8958, 0.5812], ["Ga", 0.7138, 0.6702, 0.6362], ["O", 0.1138, 0.7927, 0.6557], ["O", 0.4162, 0.831, 0.4053], ["Ga", 0.0925, 0.6915, 0.3021], ["O", 0.2626, 0.3018, 0.3669], ["O", 0.4612, 0.6884, 0.7303], ["Ga", 0.7925, 0.396, 0.6593], ["O", 0.6247, 0.0094, 0.5924], ["O", 0.9789, 0.7297, 0.343], ["O", 0.0154, 0.9291, 0.7463], ["O", 0.0089, 0.9666, 0.5086], ["Al", 0.2135, 0.3517, 0.6895], ["O", 0.7852, 0.3826, 0.8164], ["O", 0.4562, 0.9291, 0.791], ["O", 0.8507, 0.755, 0.5771], ["Ga", 0.3339, 0.2275, 0.6205], ["O", 0.5257, 0.197, 0.5309], ["O", 0.864, 0.72, 0.6761], ["O", 0.7037, 0.8559, 0.5236], ["O", 0.0726, 0.9739, 0.3152], ["Al", 0.9542, 0.4187, 0.8014], ["Al", 0.8325, 0.1279, 0.8077], ["O", 0.7999, 0.2422, 0.6648], ["Ga", 0.3756, 0.8271, 0.474], ["O", 0.0733, 0.798, 0.555], ["O", 0.1368, 0.211, 0.7333], ["O", 0.071, 0.3764, 0.8244], ["O", 0.1652, 0.2806, 0.2784], ["O", 0.2908, 0.0712, 0.5935], ["Al", 0.3369, 0.8506, 0.3471], ["O", 0.7868, 0.6872, 0.4807], ["O", 0.709, 0.128, 0.847], ["O", 0.7297, 0.8445, 0.6452], ["O", 0.9273, 0.5571, 0.514], ["O", 0.597, 0.5788, 0.6927], ["O", 0.9625, 0.5206, 0.747], ["O", 0.1323, 0.063, 0.4095], ["O", 0.5127, 0.4681, 0.4055], ["Ga", 0.6475, 0.348, 0.2746], ["Ga", 0.8199, 0.5911, 0.3517], ["O", 0.0715, 0.3528, 0.6682], ["O", 0.6937, 0.3086, 0.6021], ["Al", 0.1005, 0.8915, 0.5007], ["Ga", 0.8407, 0.8364, 0.5164], ["O", 0.0563, 0.8221, 0.4365], ["O", 0.7027, 0.0472, 0.3895], ["O", 0.4959, 0.1598, 0.8576], ["Ga", 0.527, 0.0112, 0.7299], ["Ga", 0.5322, 0.5149, 0.3343], ["O", 0.4231, 0.7326, 0.5138], ["Ga", 0.2648, 0.9445, 0.6426], ["O", 0.2576, 0.3038, 0.8399], ["Ga", 0.6468, 0.5288, 0.4556], ["Ga", 0.5902, 0.9461, 0.8316], ["O", 0.1082, 0.4113, 0.3463], ["O", 0.989, 0.535, 0.4092], ["O", 0.3022, 0.5828, 0.9032], ["Ga", 0.0859, 0.1259, 0.4713], ["O", 0.4129, 0.5504, 0.3131], ["Ga", 0.9887, 0.8179, 0.626], ["O", 0.6587, 0.8543, 0.3283], ["O", 0.8774, 0.0773, 0.5766], ["O", 0.2552, 0.011, 0.4914], ["O", 0.4821, 0.9359, 0.8882], ["O", 0.5641, 0.6444, 0.6002], ["O", 0.0269, 0.9857, 0.6356], ["Ga", 0.7343, 0.9306, 0.7098], ["O", 0.6978, 0.645, 0.3446], ["Ga", 0.2828, 0.0522, 0.4231], ["Ga", 0.7064, 0.198, 0.3649], ["O", 0.041, 0.5571, 0.8479], ["Ga", 0.7234, 0.9352, 0.59], ["O", 0.6964, 0.5185, 0.5963], ["O", 0.7109, 0.4321, 0.7109], ["O", 0.6915, 0.2621, 0.4289], ["O", 0.9046, 0.0709, 0.6974], ["O", 0.8613, 0.893, 0.3921], ["O", 0.2617, 0.6526, 0.8035], ["Al", 0.2933, 0.6086, 0.7427], ["Ga", 0.9225, 0.2309, 0.7006], ["Ga", 0.0993, 0.7007, 0.4183], ["Ga", 0.9167, 0.2251, 0.5118], ["O", 0.6823, 0.4333, 0.5035], ["Ga", 0.1489, 0.7154, 0.8195], ["O", 0.7375, 0.3147, 0.2295], ["O", 0.2344, 0.8427, 0.2802], ["O", 0.8858, 0.2632, 0.7665], ["O", 0.4138, 0.2102, 0.4085], ["O", 0.3162, 0.4954, 0.5551], ["O", 0.2066, 0.4686, 0.4505], ["O", 0.2979, 0.0382, 0.7898], ["Ga", 0.0896, 0.661, 0.5385], ["O", 0.4498, 0.3429, 0.5714], ["O", 0.4039, 0.9645, 0.678], ["Ga", 0.1074, 0.2432, 0.8087], ["Ga", 0.8866, 0.4138, 0.266], ["Ga", 0.7513, 0.1928, 0.5933], ["O", 0.1937, 0.7072, 0.3609], ["O", 0.2606, 0.2689, 0.4785], ["Ga", 0.0423, 0.4476, 0.6183], ["O", 0.5797, 0.7887, 0.8351], ["O", 0.5589, 0.1701, 0.7508], ["Al", 0.3281, 0.6439, 0.5697], ["Al", 0.6017, 0.3511, 0.5635], ["Ga", 0.5633, 0.7246, 0.4898], ["Ga", 0.8115, 0.5122, 0.7697], ["O", 0.9337, 0.3422, 0.4595], ["O", 0.7446, 0.1609, 0.5195], ["O", 0.5218, 0.3761, 0.3009], ["Ga", 0.8584, 0.0504, 0.3927], ["O", 0.3006, 0.1458, 0.2988], ["Ga", 0.6455, 0.2232, 0.816], ["O", 0.964, 0.3127, 0.2426], ["Ga", 0.4761, 0.8985, 0.63], ["O", 0.2322, 0.041, 0.6984], ["O", 0.9576, 0.1127, 0.8262], ["O", 0.4633, 0.9977, 0.4822], ["O", 0.3555, 0.452, 0.6544], ["Ga", 0.8625, 0.7739, 0.7451], ["Ga", 0.2577, 0.4248, 0.3263], ["Ga", 0.3933, 0.1622, 0.7374], ["Ga", 0.6132, 0.1528, 0.4839], ["Ga", 0.2206, 0.9754, 0.2988], ["Ga", 0.807, 0.5936, 0.5406], ["Ga", 0.8385, 0.4314, 0.4541], ["O", 0.036, 0.5586, 0.2624], ["O", 0.5838, 0.2042, 0.3229], ["O", 0.1839, 0.2272, 0.6323], ["O", 0.1617, 0.5841, 0.5739], ["Ga", 0.4705, 0.6212, 0.6649], ["O", 0.5178, 0.5553, 0.8089], ["Ga", 0.0079, 0.8863, 0.3784], ["O", 0.1209, 0.7708, 0.7553], ["O", 0.4128, 0.7238, 0.6251], ["Ga", 0.3851, 0.0399, 0.5422], ["Al", 0.5672, 0.8865, 0.3761], ["O", 0.2709, 0.4521, 0.7486], ["O", 0.4864, 0.9097, 0.3188], ["Al", 0.0509, 0.0582, 0.7025], ["O", 0.453, 0.2592, 0.6708], ["Ga", 0.1458, 0.1492, 0.3325], ["Al", 0.0738, 0.648, 0.7006], ["O", 0.8356, 0.6575, 0.793], ["Ga", 0.4681, 0.4979, 0.567], ["Ga", 0.4461, 0.2198, 0.3374], ["O", 0.9797, 0.1355, 0.3418], ["O", 0.7264, 0.7979, 0.7499], ["O", 0.4475, 0.3271, 0.7628], ["Ga", 0.98, 0.2686, 0.3096], ["O", 0.8555, 0.3024, 0.3321], ["Ga", 0.1799, 0.5251, 0.8547], ["O", 0.1989, 0.7356, 0.4793], ["O", 0.1971, 0.6171, 0.6951], ["O", 0.2944, 0.9663, 0.3674], ["O", 0.7115, 0.9991, 0.7742], ["O", 0.9585, 0.5272, 0.6455], ["Al", 0.1629, 0.9317, 0.7528], ["Ga", 0.067, 0.4369, 0.4146], ["O", 0.5953, 0.9418, 0.6881], ["Al", 0.5757, 0.6954, 0.7774], ["Al", 0.7085, 0.7808, 0.3712], ["O", 0.5339, 0.5622, 0.498], ["O", 0.6055, 0.7806, 0.4207], ["Ga", 0.0363, 0.1212, 0.5958], ["H", 0.1947, 0.2775, 0.2435], ["H", 0.7133, 0.1261, 0.2432], ["H", 0.0416, 0.3612, 0.2229], ["H", 0.4781, 0.6955, 0.2545], ["H", 0.5276, 0.0033, 0.913], ["H", 0.4525, 0.2069, 0.8532], ["H", 0.5281, 0.7312, 0.8623], ["H", 0.3415, 0.6736, 0.9003]]}, "definitions": "The barrier for holes is the channel's valence edge less the insulator's, and that for electrons is the insulator's conduction edge less the channel's. By our own rule, the glass's valence edge passes over one filled level for every 20 anions, which in oxides usually puts it 0.2 to 0.7 eV under the highest, and with nitrogen can put it further. Its conduction edge passes over up to as many empty levels that are spread over fewer than ten atoms.", "run_times": ["r²SCAN and HSE06 on the channel in our DFT code, 2 runs (3 to 12 atoms): 17 to 235 s each on 16 vCPUs (AMD EPYC, Intel Xeon).", "melt, quench and vibrations of the glass with PET-MAD, 6 runs (125 atoms): 2,249 to 2,821 s each on 4 vCPUs (AMD EPYC).", "r²SCAN relaxation of the glass in our DFT code, 6 runs (125 atoms): 115 to 425 s each on 16 vCPUs (AMD EPYC, Intel Xeon).", "levels of the glass in our DFT code, once with HSE06 and twice with dielectric-dependent PBE0, 6 runs (125 atoms): 427 to 849 s each on 16 vCPUs (AMD EPYC, Intel Xeon).", "melt and quench of the film with PET-MAD, 16 runs (187 atoms): 1,332 to 4,235 s each on 4 vCPUs (AMD EPYC, Intel Xeon).", "relaxation of the sheet on the film with PET-MAD and D3, 16 runs (223 atoms): 534 to 2,017 s each on 4 vCPUs (AMD EPYC).", "r²SCAN+rVV10 relaxation of the stack in our DFT code, 16 runs (223 atoms): 117 to 391 s each on 16 vCPUs (AMD EPYC, Intel Xeon)."]}